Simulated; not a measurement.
{"formula": "ScZrAu2", "space_group": "Pm", "property": "orbital make-up of the electronic states", "method": {"name": "r²SCAN, with Löwdin's projections of the states", "program": "our DFT code", "known_error": "In our tests on 61 crystals, our DFT code and VASP agreed within 0.05 eV on a centre and 1 point on a share nine times in ten, but another choice of orbitals often changes a share by 10 to 60% of itself, and typically moves a centre by 0.1 eV, or by 0.3 for an early metal's d and 0.7 for a metal's p."}, "notes": ["Our DFT code projects the states on free atoms' orbitals, made orthogonal by Löwdin's method, and our own script averages over energy, so counts and shares are approximate.", "A shell's centre is the mean energy of the middle 80% of its filled states, over all its element's atoms, and its marks are the means around their 10% and 90% points. Its count includes its share of the bonds, so a formally empty shell has one too.", "Energies are from the Fermi level, and states are counted down to −12 eV, or −17 for Sc 3d and Zr 4d. A shell may have gaps between its marks, so its centre is a mean and needn't be a level. Weight in a distant band can pull a mark far out, and the centre too.", "Densities of states are of both spins, and are converged to about 5%, except beside narrow peaks and in dips. Those at the Fermi level are averaged over about 0.1 eV, so beside a steep edge they take in its tail.", "The rest of the states lies in shells that aren't named, such as most elements' outer s, or in no orbital, as between the atoms. Most metals' empty p shells aren't projected on, so their neighbours' counts and shares take in part of that weight.", "The d shell of Sc is wide enough to take in part of the neighbours' states, so its weight in the filled states and at the Fermi level can be too high.", "These states are calculated without spin–orbit coupling, which would split Au 5d."], "structure": {"cell": {"a": 3.465, "b": 4.432, "c": 5.472, "beta": 106.01}, "sites": [["Sc", "1a", 0, 0, 0], ["Zr", "1b", 0.2691, 0.5, 0.5713], ["Au", "1a", 0.7173, 0, 0.4618], ["Au", "1b", 0.5456, 0.5, 0.1057]], "relaxed_in": "r²SCAN", "starting_structure": "a calculated one, made by putting other elements into a structure from the Materials Project or the Crystallography Open Database and relaxing it with the learned potential PET-OMat"}, "values": {"filled_shells": {"Sc 3d": {"electrons_per_atom": 1.8, "centre_eV": -2.34, "lower_mark_eV": -6.1, "upper_mark_eV": -0.3}, "Zr 4d": {"electrons_per_atom": 3.1, "centre_eV": -2.4, "lower_mark_eV": -6.2, "upper_mark_eV": -0.4}, "Au 5d": {"electrons_per_atom": 9.5, "centre_eV": -5.51, "lower_mark_eV": -6.5, "upper_mark_eV": -4.4}}, "states_at_the_fermi_level_per_eV_per_atom": 0.64, "mean_states_per_eV_per_atom_in_ranges_from_the_fermi_level": {"−1.5 to 0 eV": 0.65, "−0.3 to 0 eV": 0.51, "0 to 0.3 eV": 0.95, "0 to 1.5 eV": 1.04}, "shares_at_the_fermi_level_percent": {"Zr 4d": 38, "Sc 3d": 27, "Au 5d": 6, "the rest": 30}, "states_at_the_fermi_level_per_eV_per_atom_of_its_element": {"Sc 3d": 0.69, "Zr 4d": 0.96, "Au 5d": 0.073}}, "ground_state": {"method": "r²SCAN", "program": "our DFT code", "energy_above_hull_meV_per_atom": 12, "magnetic_order": "none"}, "notes_on_the_results": {"notes": ["Within 1.5 eV of the Fermi level the density of states, per eV and atom and averaged over about 0.1 eV, is highest (1.43) at +0.90 eV. Within 1.5 eV of the Fermi level it is lowest (0.47) at −0.25 eV."]}, "run_times": {"this_property": ["Our DFT code, r²SCAN single point with density of states (4 atoms, 616 k-points, 3,900-point k-mesh for the density of states): 30 s on 16 vCPUs (AMD EPYC)."]}}